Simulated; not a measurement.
{"formula": "MgIn2SnAs4", "space_group": "I-42m", "property": "point defect", "of": {"defect": "Li on Mg's site"}, "method": {"name": "DD-RSH-CAM supercell at one k-point, with the atoms held where r²SCAN+rVV10 left them after a search in PBEsol, and corrected for its size", "program": "VASP 6.6.1, with our DFT code for the band gap and the permittivities, and pydefect 0.10.1 for the correction", "known_error": "Four deep acceptors' levels were 0.4 to 1.2 eV deeper than measured."}, "notes": ["Charges from +1 to −1 were calculated, in a supercell of 48 atoms whose images lie 11.3 Å apart. There, at one mean-value k-point, away from Γ, VASP relaxed eight defect structures with PBEsol, and then, with r²SCAN+rVV10, the best at each charge that the defect held. A relaxation stops, often at its first step in the second functional, once it is predicted to gain under 4 meV more in the first or 8 meV in the second, and that gain is counted. One that runs out of steps may have up to 50 meV left. The size correction (after Kumagai and Oba) uses a static permittivity of 13.5 to 13.7 by axis.", "Only the nearest neighbours are listed, so longer bonds may be left out.", "A shallow level's depth isn't the hybrid's own, since the model takes its mass and permittivity from the study in r²SCAN."], "caution": "Some of these results are doubtful; see the notes after them.", "values": {"host_band_gap_eV": 1.04, "stable_charges": [0, -1], "transition_levels": [{"charges": "0/-1", "above_valence_band_eV": 0.03, "below_conduction_band_eV": 1.01, "kind": "shallow acceptor"}]}, "structure": {"cell": {"a": 6.075, "c": 12.02}, "sites": [["Mg", "2a", 0, 0, 0], ["In", "4d", 0, 0.5, 0.25], ["Sn", "2b", 0, 0, 0.5], ["As", "8i", 0.2493, 0.2493, 0.1229]], "relaxed_in": "r²SCAN+rVV10", "starting_structure": "a calculated one, made by putting other elements into a structure from the Materials Project or the Crystallography Open Database and relaxing it with the learned potential PET-OMat"}, "ground_state": {"method": "r²SCAN+rVV10", "program": "our DFT code", "energy_above_hull_meV_per_atom": 0, "magnetic_order": "none"}, "notes_on_the_results": {"notes": ["VASP then ran DD-RSH-CAM on two of the defect's structures and on the perfect cell, with the atoms held. Those are the states that were stable in r²SCAN or might become so, and the hybrid hasn't tested any other charge. The valence-band top is the perfect cell's highest level, moved by r²SCAN's step from its k-point to the true top, and the gap of 1.0 eV is DD-RSH-CAM's by our DFT code. These values leave out spin–orbit coupling, which narrows the ground state's gap by 0.10 eV. DD-RSH-CAM's share of exact exchange falls from 100% at short range to 9% at long range, which is the inverse of the crystal's electronic permittivity, and is half way between at 0.4 Å.", "As the Fermi level rises through the gap, the defect's charge goes from 0 to −1. (0/−1) is shallow: no deeper state of its hole was found, and a hydrogen-like model with a calculated band mass of 0.39 free-electron masses binds it by roughly 0.029 eV. No positive state was found to be stable in the gap.", "Counting from the valence-band top, the study from r²SCAN+rVV10's energies, in HSE06's gap of 0.9 eV, has (0/−1) shallow, about 0.029 eV from the valence-band top by a hydrogen-like model.", "At a charge of −1, it has 4 As at 2.49 Å, where Mg had 4 As at 2.60 Å.", "In DD-RSH-CAM some of the charge is in a band at a charge of 0, so that state is left out.", "These further numbers aren't settled. A state at a charge of 0 isn't counted, since some of the charge is in a band. If it is counted, then by DD-RSH-CAM's own states, at 0 and −1, (0/−1) lies 0.21 eV above the valence-band top. The energy of so spread a hole depends on the cell. At its one k-point, the perfect crystal's highest filled level lies 0.14 eV below the valence-band top, and the hole gains up to 0.16 eV by exchange with itself.", "The remaining notes are on the crystal's structure and ground state.", "At its size, the gap in r²SCAN+rVV10 is typically 20 to 40% too narrow, by our tests, and can be under half the real one."]}, "run_times": {"this_property": ["Our DFT code, r²SCAN DFPT permittivity and Born charges with their ground state (8 atoms, 200 k-points, further k-points of its own for the field's response): 39 s on 16 vCPUs (AMD EPYC).", "Our DFT code, RPA@r²SCAN dielectric matrix at one q-point with its ground state (8 atoms, 4 k-points, 925 empty bands, 150 eV screening cutoff): 19 s on 16 vCPUs (AMD EPYC).", "Our DFT code, DD-RSH-CAM single point (8 atoms, 75 k-points): 44 s on 16 vCPUs (AMD EPYC).", "Our DFT code, r²SCAN single point, 2 runs (8 atoms): 7 s (75 k-points) and 7 s (200 k-points) on 4 vCPUs.", "Our DFT code, r²SCAN single point with band energies, 3 runs (8 atoms): from 8 s (5×5×5 k-mesh, bands at 3 k-points) to 20 s (5×5×5 k-mesh, bands at 70 k-points) on 4 vCPUs, summing to 36 s.", "Our DFT code, HSE06 single point (8 atoms, 75 k-points): 20 s on 16 vCPUs (AMD EPYC).", "Our DFT code, r²SCAN DFPT Γ-point phonons, permittivity and Born charges with their ground state (8 atoms, 200 k-points, further k-points of its own for the field's response): 6 s on one H100 GPU.", "pydefect, finite-size charge corrections, 8 runs: 2 s each on 4 vCPUs (AMD EPYC), summing to 16 s.", "Its runs, timed or not, include those on the perfect crystal, and the semilocal search for the defect's structures."]}}